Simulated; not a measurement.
{"formula": "V6MnGe", "space_group": "Pm-3", "property": "magnetic ground state among collinear orders", "method": {"name": "r²SCAN", "program": "dft", "known_error": "On metals of V to Ni other than oxides and halides in our tests, it told rightly whether a magnet has a net moment or is an antiferromagnet in 82 of 96, made strong magnets' net moments 14% too large on average, and gave moments to 13 of 22 that have no magnetic order. Its competing phases and elements may have used any of our builds. Put on one zero, their energies agreed within 0.13 meV per atom in nine of ten, but about one magnetic run in fifty ended in another state."}, "notes": ["The moments are spins alone, and a site's is that within a sphere whose radius is about 0.4 of its atom's shortest bond.", "The polarisation is averaged over about 0.1 eV.", "Moments that are too large can reverse the polarisation's sign, as they do in iron.", "In our tests r²SCAN made most magnetic metals' net moments too large, a few by over half. A weak moment can be several times too large, and even a large one may not be real."], "caution": "Some of these results are doubtful; see the notes after them.", "values": {"magnetic_order": "ferrimagnetic", "kind_of_order_is_decided_in_this_method": true, "net_moment_μB_per_formula_unit": 0.05, "magnetisation_T": 0.005, "site_moments_μB": {"V": 0.3, "Mn": -2.31}, "spin_polarisation_at_fermi_level_percent": 2, "list_of_orders": [{"order": "parallel spins on Mn with V opposed", "energy_meV_per_magnetic_atom": 0}, {"order": "spins opposed in 1/3 of the Mn–Mn pairs at 4.71 Å", "energy_meV_per_magnetic_atom": 87}, {"order": "spins opposed in all of the Mn–Mn pairs at 4.71 Å (1.7 μB on Mn)", "energy_meV_per_magnetic_atom": 121}, {"order": "no moments", "energy_meV_per_magnetic_atom": 156}]}, "structure": {"cell": {"a": 4.713}, "sites": [["V", "6f", 0.2435, 0, 0.5], ["Mn", "1a", 0, 0, 0], ["Ge", "1b", 0.5, 0.5, 0.5]], "relaxed_in": "r²SCAN", "starting_structure": "a calculated one from the Alexandria database"}, "ground_state": {"method": "r²SCAN", "program": "dft", "energy_above_hull_meV_per_atom": 28}, "notes_on_the_results": {"notes": ["By their coarse meshes of k-points, the list's energies can be several meV off.", "This is the lowest state found from 16 collinear starts. The list's distances and energies, per Mn, are from rougher runs with fewer k-points, on the structure relaxed from parallel spins. With the two compared states relaxed and with the full k-points, the best other state whose large spins aren't parallel lies 85 meV per Mn higher."]}}